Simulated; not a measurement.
{"formula": "Mg4Zn2Al", "space_group": "R-3m", "property": "relaxed structure and formation energy", "method": {"name": "r²SCAN", "program": "dft", "known_error": "On alloys and other crystals with few anions or none in our tests, it missed measured formation enthalpies by 0.05 eV per atom and volumes by 1.5% on average. Its competing phases and elements may have used any of our builds. Put on one zero, their energies agreed within 0.13 meV per atom in nine of ten, but about one magnetic run in fifty ended in another state."}, "notes": ["A learned potential took the relaxation's first steps, and DFT finished it. No distortion of lower symmetry was looked for, except any that an order of spins or orbitals brings, so the crystal may be unstable against one.", "The hull is built from a list of measured and predicted phases of these elements, in the same method. Most of those were relaxed by a learned potential and then loosely by DFT, which in a few left the potential's cell as it was.", "The states at the Fermi level are averaged over about 0.1 eV.", "A label such as Mg1 counts that element's sites, in the structure's order.", "The formation energy is relative to hcp Mg, hcp Zn and fcc Al.", "Our list of phases has no other structure of this formula, so none was compared."], "caution": "Some of these results are doubtful; see the notes after them.", "values": {"formation_energy_eV_per_atom": 0.013, "energy_above_hull_meV_per_atom": 94, "cohesive_energy_eV_per_atom": 1.9, "band_gap_eV": 0.0, "states_at_fermi_level_per_eV_per_atom": 0.37, "unenhanced_sommerfeld_coefficient_mJ_per_K2_per_mol_of_atoms": 0.86, "density_g_per_cm3": 3.11, "volume_Å3_per_atom": 19.47, "magnetic_order": "none", "dimensions_of_bonding": 3, "is_polar": false, "nearest_neighbours_Å": {"Mg–Zn": 2.73, "Mg–Al": 2.89}, "neighbours": {"Mg1": "4 Zn (1 at 2.76 and 3 at 2.89 Å), 1 Al at 2.89 Å and 6 Mg (3 at 3.12 and 3 at 3.19 Å)", "Mg2": "4 Zn (3 at 2.73 and 1 at 2.88 Å), 3 Al at 2.89 Å and 3 Mg at 3.19 Å", "Zn": "8 Mg at 2.73 to 2.89 Å and 3 Al at 3.19 Å", "Al": "8 Mg at 2.89 Å and 6 Zn at 3.19 Å"}, "lowest_mixture_of_other_formulas": [{"formula": "Mg3Zn2Al", "space_group": "Fd-3m", "share_of_atoms": 0.857, "formation_energy_eV_per_atom": -0.094, "structure_is_by_analogy": true}, {"formula": "Mg", "share_of_atoms": 0.143}], "energy_above_that_mixture_meV_per_atom": 94}, "structure": {"cell": {"a": 4.607, "c": 22.238}, "sites": [["Mg", "6c", 0, 0, 0.1302], ["Mg", "6c", 0, 0, 0.384], ["Zn", "6c", 0, 0, 0.2543], ["Al", "3a", 0, 0, 0]], "relaxed_in": "r²SCAN", "before_relaxation": {"source": "a calculated one from the Alexandria database", "space_group": "R-3m", "cell": {"a": 4.675, "c": 22.294}, "sites": [["Mg", "6c", 0, 0, 0.1305], ["Mg", "6c", 0, 0, 0.3847], ["Zn", "6c", 0, 0, 0.2554], ["Al", "3a", 0, 0, 0]]}}, "notes_on_the_results": {"notes": ["In a separate calculation of its elastic constants at 0 K, a strain lowered the structure's energy, so it came out mechanically unstable. These values are for it undistorted.", "No moments survive from a start with parallel spins."]}, "run_times": {"relaxation_and_ground_state": ["The learned potential PET-MAD, first guess at the structure, which DFT may not use (7 atoms): 11 s on 4 vCPUs (AMD EPYC).", "r²SCAN single point, 4 runs (7 atoms): from 6 s (256 k-points, light settings) to 11 s (864 k-points) on 4 vCPUs (AMD EPYC), summing to 35 s.", "r²SCAN relaxation (7 atoms, 256 k-points, 4 steps): 9 s on 4 vCPUs (AMD EPYC).", "r²SCAN relaxation (7 atoms, 864 k-points, 5 steps): 8 s on 16 vCPUs (AMD EPYC).", "r²SCAN single point with band energies (7 atoms, 392 k-points, bands at 168 k-points): 17 s on 4 vCPUs (AMD EPYC).", "Together these used 6.9 vCPU-minutes."]}}